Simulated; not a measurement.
{"formula": "Cs3AgF6", "space_group": "I4/mmm", "property": "electric field gradients and quadrupole couplings", "method": {"name": "r²SCAN", "program": "dft", "known_error": "In our tests on 74 crystals, 83 quadrupole couplings of various elements lay typically 10% from the measured ones, and within 25% four times in five, though small ones can be far off."}, "notes": ["The gradients are for atoms at rest. Vzz is the tensor's principal value of largest size. A coupling is the size of eQVzz/h, for the isotope's tabulated quadrupole moment Q (Stone, IAEA, INDC(NDS)-0833, 2021). A site's number counts its element's sites in the structure's order.", "The remaining notes are on the crystal's structure and ground state.", "In our tests on oxides and fluorides of Cu or Ag that is beyond divalent, the gap in r²SCAN was typically 45 to 65% narrower than HSE06's, which may itself be too wide."], "structure": {"cell": {"a": 6.286, "c": 11.143}, "sites": [["Cs", "2a", 0, 0, 0], ["Cs", "4d", 0, 0.5, 0.25], ["Ag", "2b", 0, 0, 0.5], ["F", "4e", 0, 0, 0.2599], ["F", "8j", 0.1942, 0.5, 0]], "relaxed_in": "r²SCAN", "starting_structure": "a calculated one, made by putting other elements into a structure from the Materials Project or the Crystallography Open Database and relaxing it with the learned potential PET-OMat"}, "values": {"sites": {"Cs1": {"Vzz_1e21_V_per_m2": -10.4, "asymmetry": 0.0, "Vzz_axis": "along c (towards a neighbouring F)", "isotope": "133Cs", "quadrupole_coupling_size_MHz": 0.86, "highest_NQR_line_MHz": 0.184}, "Cs2": {"Vzz_1e21_V_per_m2": -2.28, "asymmetry": 0.0, "Vzz_axis": "along c", "isotope": "133Cs", "quadrupole_coupling_size_MHz": 0.189, "highest_NQR_line_MHz": 0.041}, "Ag": {"Vzz_1e21_V_per_m2": -26.0, "asymmetry": 0.0}, "F1": {"Vzz_1e21_V_per_m2": 0.65, "asymmetry": 0.0}, "F2": {"Vzz_1e21_V_per_m2": 19.7, "asymmetry": 0.0}}}, "ground_state": {"method": "r²SCAN", "program": "dft", "energy_above_hull_meV_per_atom": 23, "magnetic_order": "none"}, "run_times": {"this_property": ["r²SCAN single point with electric field gradients (10 atoms, 200 k-points): 13 s on 4 vCPUs (Intel Xeon)."]}}